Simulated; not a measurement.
{"series": "AlN with 8 Mg on cation sites and 8 X on cation sites, in a cell of 48 formula units, as a film at -2% strain", "what_changes": "the element X", "about": "These values are gathered from the members' own records, and the series may have further members that aren't given here. A pair of members is compared in the methods that have both. The methods disagree on it if two put it in opposite orders, each by more than any stated margin, and it's otherwise too close to tell if one is within that margin. Signs are counted likewise. A percentage is null where the mean size is within the margin. Agreement between methods doesn't show that they're right.", "quantities": [{"quantity": "the wurtzite phase's gap, in eV", "methods_and_checks": ["DFT, from structures that the learned potential PET-MAD proposed. Each semilocal functional has its own relaxations, and any other method is a single point on those of r²SCAN+rVV10. A film is a bulk cell, strained from its own composition's stress-free wurtzite phase. The gap counts a defect's level. The nearest checks against measurements follow. The HSE06 gap, against AlScN, AlBN, AlYN and ZnMgO films: 12% off on 13 values (mark 10%); the changes are 39% off; 7 of 8 go the right way. This missed our marks."], "members": [{"member": "Ti", "r²SCAN+rVV10": 1.75, "r²SCAN": 1.75, "PBEsol": 1.49, "LDA": 1.47, "HSE06": 2.66}, {"member": "Zr", "r²SCAN+rVV10": 2.44, "r²SCAN": 2.45, "PBEsol": 2.06, "LDA": 2.05, "HSE06": 3.22}, {"member": "Hf", "r²SCAN+rVV10": 2.62, "r²SCAN": 2.64, "PBEsol": 2.2, "LDA": 2.19, "HSE06": 3.37}, {"member": "Si", "r²SCAN+rVV10": 3.61, "r²SCAN": 3.61, "PBEsol": 2.93, "LDA": 3.16, "HSE06": 4.42}], "agreement": {"margin": 0.03, "all methods": {"on_each_member's_sign": {"agree": 4, "disagree": 0}, "on_each_pair's_order": {"agree": 6, "disagree": 0}}, "r²SCAN against r²SCAN+rVV10": {"on_each_member's_sign": {"agree": 4, "disagree": 0}, "on_each_pair's_order": {"agree": 6, "disagree": 0}, "mean_difference": 0.0075, "mean_absolute_difference_as_percent_of_the_mean_size": 0.3, "mean_absolute_difference_in_changes_between_members_as_percent_of_their_mean_size": 1.2}, "PBEsol against r²SCAN+rVV10": {"on_each_member's_sign": {"agree": 4, "disagree": 0}, "on_each_pair's_order": {"agree": 6, "disagree": 0}, "mean_difference": -0.435, "mean_absolute_difference_as_percent_of_the_mean_size": 16.7, "mean_absolute_difference_in_changes_between_members_as_percent_of_their_mean_size": 22.6}, "LDA against r²SCAN+rVV10": {"on_each_member's_sign": {"agree": 4, "disagree": 0}, "on_each_pair's_order": {"agree": 6, "disagree": 0}, "mean_difference": -0.388, "mean_absolute_difference_as_percent_of_the_mean_size": 14.9, "mean_absolute_difference_in_changes_between_members_as_percent_of_their_mean_size": 9.5}, "HSE06 against r²SCAN+rVV10": {"on_each_member's_sign": {"agree": 4, "disagree": 0}, "on_each_pair's_order": {"agree": 6, "disagree": 0}, "mean_difference": 0.813, "mean_absolute_difference_as_percent_of_the_mean_size": 31.2, "mean_absolute_difference_in_changes_between_members_as_percent_of_their_mean_size": 8.9}}}, {"quantity": "the barrier to uniform reversal by the layered hexagonal structure, in meV per formula unit", "methods_and_checks": ["DFT, from structures that the learned potential PET-MAD proposed. Each semilocal functional has its own relaxations, and any other method is a single point on those of r²SCAN+rVV10. A film is a bulk cell, strained from its own composition's stress-free wurtzite phase. A barrier is its top over the starting state, so it leaves out the larger climb from any lower structure on the way. Barriers have no measured values. The nearest checks against measurements follow, for r²SCAN+rVV10. The steepest slope of a uniform reversal's energy against its polarisation, in stress-free cells, against alloy films' coercive fields: 4.0 times as large on 9 values (mark 50%). This missed our marks. In clamped AlScN it's 6 times. Films switch by nuclei and moving walls. That slope's relative changes, against those of coercive fields: the changes are 39% off; 12 of 14 go the right way. This met our marks."], "members": [{"member": "Ti", "r²SCAN+rVV10": 409.6, "r²SCAN": 415.7, "PBEsol": 372.3, "LDA": 372.8, "HSE06": 407.0}, {"member": "Zr", "r²SCAN+rVV10": 396.4, "r²SCAN": 400.9, "PBEsol": 357.4, "LDA": 362.2, "HSE06": 387.7}, {"member": "Hf", "r²SCAN+rVV10": 401.1, "r²SCAN": 406.9, "PBEsol": 366.1, "LDA": 370.3, "HSE06": 401.1}, {"member": "Si", "r²SCAN+rVV10": 576.9, "r²SCAN": 575.5, "PBEsol": 541.0, "LDA": 554.6, "HSE06": 574.3}], "agreement": {"margin": 2.0, "all methods": {"on_each_member's_sign": {"agree": 4, "disagree": 0}, "on_each_pair's_order": {"agree": 6, "disagree": 0}}, "r²SCAN against r²SCAN+rVV10": {"on_each_member's_sign": {"agree": 4, "disagree": 0}, "on_each_pair's_order": {"agree": 6, "disagree": 0}, "mean_difference": 3.75, "mean_absolute_difference_as_percent_of_the_mean_size": 1.0, "mean_absolute_difference_in_changes_between_members_as_percent_of_their_mean_size": 4.3}, "PBEsol against r²SCAN+rVV10": {"on_each_member's_sign": {"agree": 4, "disagree": 0}, "on_each_pair's_order": {"agree": 6, "disagree": 0}, "mean_difference": -36.8, "mean_absolute_difference_as_percent_of_the_mean_size": 8.3, "mean_absolute_difference_in_changes_between_members_as_percent_of_their_mean_size": 2.4}, "LDA against r²SCAN+rVV10": {"on_each_member's_sign": {"agree": 4, "disagree": 0}, "on_each_pair's_order": {"agree": 6, "disagree": 0}, "mean_difference": -31.0, "mean_absolute_difference_as_percent_of_the_mean_size": 7.0, "mean_absolute_difference_in_changes_between_members_as_percent_of_their_mean_size": 8.5}, "HSE06 against r²SCAN+rVV10": {"on_each_member's_sign": {"agree": 4, "disagree": 0}, "on_each_pair's_order": {"agree": 6, "disagree": 0}, "mean_difference": -3.48, "mean_absolute_difference_as_percent_of_the_mean_size": 0.8, "mean_absolute_difference_in_changes_between_members_as_percent_of_their_mean_size": 4.7}}}, {"quantity": "the barrier on the lowest free path found, in meV per formula unit", "methods_and_checks": ["DFT, from structures that the learned potential PET-MAD proposed. Each semilocal functional has its own relaxations, and any other method is a single point on those of r²SCAN+rVV10. A film is a bulk cell, strained from its own composition's stress-free wurtzite phase. A barrier is its top over the starting state, so it leaves out the larger climb from any lower structure on the way. On a free path the rows of atoms needn't reverse in step, so its barrier depends on the cell's size. The main method is r²SCAN+rVV10. The other methods have only the saddle that is highest in the main one. Barriers have no measured values. The nearest checks against measurements follow, for r²SCAN+rVV10. The steepest slope of a uniform reversal's energy against its polarisation, in stress-free cells, against alloy films' coercive fields: 4.0 times as large on 9 values (mark 50%). This missed our marks. In clamped AlScN it's 6 times. Films switch by nuclei and moving walls. That slope's relative changes, against those of coercive fields: the changes are 39% off; 12 of 14 go the right way. This met our marks."], "members": [{"member": "Ti", "r²SCAN+rVV10": 79.6, "r²SCAN": 76.4, "PBEsol": 77.5, "LDA": 80.8, "HSE06": 76.6}, {"member": "Zr", "r²SCAN+rVV10": 70.9, "r²SCAN": 66.4, "PBEsol": 69.0, "LDA": 72.9, "HSE06": 65.9}, {"member": "Hf", "r²SCAN+rVV10": 69.3, "r²SCAN": 65.1, "PBEsol": 67.0, "LDA": 70.8, "HSE06": 64.5}, {"member": "Si", "r²SCAN+rVV10": 89.1, "r²SCAN": 85.6, "PBEsol": 87.5, "LDA": 90.8, "HSE06": 87.3}], "agreement": {"margin": 2.0, "all methods": {"on_each_member's_sign": {"agree": 4, "disagree": 0}, "on_each_pair's_order": {"agree": 5, "disagree": 0, "too_close_to_tell": 1}}, "r²SCAN against r²SCAN+rVV10": {"on_each_member's_sign": {"agree": 4, "disagree": 0}, "on_each_pair's_order": {"agree": 5, "disagree": 0, "too_close_to_tell": 1}, "mean_difference": -3.85, "mean_absolute_difference_as_percent_of_the_mean_size": 5.0, "mean_absolute_difference_in_changes_between_members_as_percent_of_their_mean_size": 6.8}, "PBEsol against r²SCAN+rVV10": {"on_each_member's_sign": {"agree": 4, "disagree": 0}, "on_each_pair's_order": {"agree": 5, "disagree": 0, "too_close_to_tell": 1}, "mean_difference": -1.97, "mean_absolute_difference_as_percent_of_the_mean_size": 2.6, "mean_absolute_difference_in_changes_between_members_as_percent_of_their_mean_size": 3.4}, "LDA against r²SCAN+rVV10": {"on_each_member's_sign": {"agree": 4, "disagree": 0}, "on_each_pair's_order": {"agree": 5, "disagree": 0, "too_close_to_tell": 1}, "mean_difference": 1.6, "mean_absolute_difference_as_percent_of_the_mean_size": 2.1, "mean_absolute_difference_in_changes_between_members_as_percent_of_their_mean_size": 3.8}, "HSE06 against r²SCAN+rVV10": {"on_each_member's_sign": {"agree": 4, "disagree": 0}, "on_each_pair's_order": {"agree": 5, "disagree": 0, "too_close_to_tell": 1}, "mean_difference": -3.65, "mean_absolute_difference_as_percent_of_the_mean_size": 4.7, "mean_absolute_difference_in_changes_between_members_as_percent_of_their_mean_size": 16.7}}}, {"quantity": "the polarisation that reverses by the layered hexagonal structure, in μC/cm²", "methods_and_checks": ["DFT, from structures that the learned potential PET-MAD proposed. Each semilocal functional has its own relaxations, and any other method is a single point on those of r²SCAN+rVV10. A film is a bulk cell, strained from its own composition's stress-free wurtzite phase. The nearest checks against measurements follow, for r²SCAN+rVV10. The polarisation, against the remanent one of AlScN, AlBN, AlYN, AlGdN, GaScN and ZnMgO films: 7% off on 15 values (mark 10%); the changes are 37% off; 6 of 6 go the right way. This met our marks."], "members": [{"member": "Ti", "r²SCAN+rVV10": 135.1, "r²SCAN": 134.8, "PBEsol": 134.2, "LDA": 136.2}, {"member": "Zr", "r²SCAN+rVV10": 126.9, "r²SCAN": 126.8, "PBEsol": 126.0, "LDA": 127.5}, {"member": "Hf", "r²SCAN+rVV10": 128.4, "r²SCAN": 128.3, "PBEsol": 127.6, "LDA": 129.3}, {"member": "Si", "r²SCAN+rVV10": 144.2, "r²SCAN": 143.7, "PBEsol": 143.3, "LDA": 145.8}], "agreement": {"margin": 0.3, "all methods": {"on_each_member's_sign": {"agree": 4, "disagree": 0}, "on_each_pair's_order": {"agree": 6, "disagree": 0}}, "r²SCAN against r²SCAN+rVV10": {"on_each_member's_sign": {"agree": 4, "disagree": 0}, "on_each_pair's_order": {"agree": 6, "disagree": 0}, "mean_difference": -0.25, "mean_absolute_difference_as_percent_of_the_mean_size": 0.2, "mean_absolute_difference_in_changes_between_members_as_percent_of_their_mean_size": 2.4}, "PBEsol against r²SCAN+rVV10": {"on_each_member's_sign": {"agree": 4, "disagree": 0}, "on_each_pair's_order": {"agree": 6, "disagree": 0}, "mean_difference": -0.875, "mean_absolute_difference_as_percent_of_the_mean_size": 0.7, "mean_absolute_difference_in_changes_between_members_as_percent_of_their_mean_size": 0.5}, "LDA against r²SCAN+rVV10": {"on_each_member's_sign": {"agree": 4, "disagree": 0}, "on_each_pair's_order": {"agree": 6, "disagree": 0}, "mean_difference": 1.05, "mean_absolute_difference_as_percent_of_the_mean_size": 0.8, "mean_absolute_difference_in_changes_between_members_as_percent_of_their_mean_size": 5.5}}}]}